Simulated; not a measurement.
{"formula": "CeTe3", "space_group": "Cmcm", "property": "relaxed structure and ground state", "method": {"name": "r²SCAN", "program": "dft", "spin_orbit_shift_from": {"band gap": "r²SCAN+SOC", "formation energy": "r²SCAN+SOC"}, "in_general": "The crystal is relaxed with density functional theory in a plane-wave PAW code, using r²SCAN, a meta-GGA functional, with spin. DFT starts from a learned potential's guess (PET-MAD or PET-OMat) where that lies near the starting structure, and from the starting structure too where the guess goes far. A few collinear magnetic orders are tried wherever a moment survives, and the relaxation keeps the starting symmetry unless such an order lowers it. All this is at 0 K, for perfectly ordered crystals, without zero-point energy, spin–orbit coupling, a Hubbard U or long-range dispersion forces.", "caveats": ["The ground state's runs didn't search the filling of the open d or f shell, so a state of lower energy, perhaps with a gap, may have been missed."]}, "notes": ["r²SCAN leaves the 4f electron of trivalent Ce at the Fermi level, which can make an insulator a metal. A partly filled 4f shell has several states in r²SCAN, and a calculation can end in one that is up to 0.1 eV per atom above the lowest."], "caution": "Some of these results are doubtful; see the notes after them.", "structure": {"cell": {"a": 4.414, "b": 26.705, "c": 4.413}, "sites": [["Ce", "4c", 0, 0.1706, 0.25], ["Te", "4c", 0, 0.295, 0.25], ["Te", "4c", 0, 0.5746, 0.25], ["Te", "4c", 0, 0.9254, 0.25]], "relaxed_in": "r²SCAN", "starting_structure": "a calculated one from the Materials Project", "before_relaxation": {"space_group": "Cmcm", "cell": {"a": 4.391, "b": 26.255, "c": 4.393}, "sites": [["Ce", "4c", 0, 0.1689, 0.25], ["Te", "4c", 0, 0.2951, 0.25], ["Te", "4c", 0, 0.5741, 0.25], ["Te", "4c", 0, 0.9261, 0.25]]}}, "values": {"volume_Å3_per_atom": 32.51, "density_g_per_cm3": 6.68, "formation_energy_eV_per_atom": -1.175, "cohesive_energy_eV_per_atom": 3.87, "band_gap_eV": 0.0, "formation_energy_with_spin_orbit_eV_per_atom": -1.171, "band_gap_with_spin_orbit_eV": 0.0, "magnetic_order": "antiferromagnetic", "net_spin_moment_μB_per_formula_unit": 0.0, "largest_atomic_spin_moment_μB": 0.96}, "notes_on_the_results": {"notes": ["Relaxed CeTe₃: space group Cmcm, 8 atoms in the primitive cell, 32.51 Å³ per atom, 6.68 g/cm³", "Neighbours: Ce has 9 Te (4 at 3.25, 1 at 3.32 and 4 at 3.38 Å). Te1 has 5 Ce (4 at 3.25 and 1 at 3.32 Å). Te2 has 4 Te at 3.12 Å and 2 Ce at 3.38 Å. Te3 has 4 Te at 3.12 Å and 2 Ce at 3.38 Å.", "The strongest bonds, judged by their lengths, form layers, and the shortest contact between those is Te–Te at 4.55 Å.", "Formation energy: −1.175 eV per atom, from fcc Ce (space group Fm-3m) and trigonal Te (space group P3_121).", "Magnetism: undecided, since the lowest states are too close to rank with confidence. One has a net moment of 0.9 μB per formula unit, and the results here are for another, which is antiferromagnetic, with no net moment. Spins are parallel out to 4.41 Å, and opposed in all of the Ce–Ce pairs at 5.27 Å and in none at 6.24 Å. The spins form alternating (010) layers, 4.2 to 9.1 Å apart. The pairs that Te bridges at over 140° are Ce–Te–Ce at 6.24 Å (147°), all parallel. The moments within atomic spheres, whose radii are about 0.4 of each atom's shortest bond and so grow with it, are Ce ±0.96 μB.", "This is the lowest state found from nine collinear starts. On the structure to which parallel spins first relaxed, rougher runs with fewer k-points give the states these energies in meV per Ce, by the share of Ce–Ce pairs that are opposed: all at 4.41 Å, half at 5.27 Å, none at 6.24 Å and half at 9.36 Å, −79; this order (none at 4.41 Å, all at 5.27 Å, none at 6.24 Å and all at 9.36 Å), −11.3; half at 4.41 Å, half at 5.27 Å, all at 6.24 Å and half at 9.36 Å, −4.8; none at 4.41 Å, all at 5.27 Å, none at 6.24 Å and none at 9.36 Å, −0.2; parallel, 0. With each relaxed and with the full k-points, this state lies 1.8 meV per Ce below parallel spins. The order that is lowest in the list ends 2.3 meV per Ce above this one. The list leaves out further states, from −0.1 up.", "Parallel spins gain 99 meV per Ce in another structure, to which an opposed order led, and the comparison allows for that. Much of that gain may come from another filling of the f orbitals, and not from the atoms' moves.", "The list is from before parallel spins gained 99 meV per Ce, so its differences hold much of that gain, and aren't couplings of the spins.", "Band gap (r²SCAN): none, so it is a metal. The density of states at the Fermi level, averaged over about 0.1 eV, is 0.37 per eV per atom.", "In r²SCAN it is a metal with spin–orbit coupling and without it. The coupling raises the density of states at the Fermi level by 0.01 per eV per atom, to 0.38.", "Spin moments in μB with the coupling (and without it, on the same k-mesh), given without their signs, and started from the ground state's own along c: Ce 0.94 (0.96). Orbital moments aren't counted, and trivalent Ce's opposes its spin and is usually larger, so a small change in its spin doesn't show that the coupling matters little.", "In r²SCAN the coupling raises the formation energy by 0.004 eV per atom, to −1.171."]}, "run_times": {"this_calculation": ["r²SCAN single point, 6 runs (8 atoms): from 63 s (48 k-points, spin-polarised) to 5.5 min (120 k-points, spin-polarised, light settings) on 4 vCPUs, summing to 19 min.", "r²SCAN single point, 10 runs (spin-polarised): from 24 s (16 atoms, 60 k-points, light settings) to 6.4 min (16 atoms, 100 k-points, light settings) on 16 vCPUs, summing to 24 min.", "r²SCAN relaxation, 4 runs (spin-polarised): from 1.7 min (8 atoms, 144 k-points, 10 steps) to 37 min (16 atoms, 168 k-points, 4 steps) on 16 vCPUs, summing to 49 min.", "r²SCAN relaxation, 4 runs (16 atoms, spin-polarised): from 27 min (96 k-points, 6 steps) to 90 min (168 k-points, 4 steps) on 32 vCPUs, summing to 4.0 h.", "r²SCAN relaxation, with its SCF unconverged, 4 runs (16 atoms, spin-polarised): from 2.9 min (96 k-points) to 8.2 min (168 k-points) on 16 vCPUs (AMD EPYC), summing to 22 min.", "r²SCAN single point with band energies (8 atoms, 360 k-points, bands at 448 k-points, spin-polarised): 4.6 min on 16 vCPUs (AMD EPYC).", "r²SCAN single point with density of states (8 atoms, 84 k-points, 672-point k-mesh for the density of states, spin-polarised): 4.2 min on 16 vCPUs (AMD EPYC).", "r²SCAN+SOC single point with density of states (8 atoms, 84 k-points, 672-point k-mesh for the density of states): 2.8 h on 16 vCPUs (Intel Xeon).", "Together these used 200 vCPU-hours."]}}